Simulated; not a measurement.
{"property": "core-level binding energies and their shifts (XPS)", "surface": "Si(100)-(2×1), with one Cl on each dimer atom", "species": "SOCl2 (thionyl chloride), after a reaction on the surface. It is split into Cl2S (with no bond to the surface) and O (bonded to the surface's Si). Within the adsorbate 1 S–O bond opened. Within the slab 1 Si–Si bond opened.", "structure_from": "r²SCAN+rVV10 in our DFT code relaxed it, after a search with a learned potential. That search was for the whole adsorbate and met this product on the way, so other products may lie lower, and the barrier to it wasn't calculated. In that functional it lies at -2.55 eV from the clean slab and the free adsorbate.", "series": ["Core levels of the products of the adsorption of chlorinating gases on Si(100)-(2×1), with one Cl on each dimer atom, changing the gas", "Core levels of the products of the adsorption of compounds of S on Si(100)-(2×1), with one Cl on each dimer atom, changing the ligands", "Core levels of the products of the adsorption of SOCl2 on Si(100), changing how the surface is ended"], "slab": "The slab was cut from the bulk crystal, with 7 atomic layers and an H-capped back. The lowest 2 layers and their H are held. Here its cell has 56 Si, 16 H, 10 Cl, S and O in all, on 1.18 nm², which makes 0.85 of the added species per nm².", "definition": "A binding energy is the energy that takes one electron out of that atom's core shell, with the other electrons relaxed and the nuclei held, as in the main line of an X-ray photoelectron spectrum (XPS). It counts from the clean face's vacuum level, with the substrate's own lines held where they are on the clean face, as spectra are aligned in practice. A measured spectrum counts from the sample's Fermi level, and so lies several eV lower, so it's the distances between the lines here, the substrate's included, that compare with one. A shift is this line less the other, so that a positive one is a higher binding energy. Its initial-state part is the change in the depth of the shell's Kohn–Sham level without a hole, and its final-state part is the rest, which is negative where the hole is better screened. Satellites, multiplets and vibrations are left out.", "method": "Plane-wave PAW DFT in VASP 6.6.1, in r²SCAN, HSE06 and PBEsol, all on that one structure, with a cutoff of 450 eV, real-space projectors, Gaussian smearing of 0.05 eV, a shifted 2×2 mesh, and the Coulomb kernel cut off across the vacuum. The PAW files are Si_GW, H, Cl_GW, S_GW and O. Each energy is the difference of two self-consistent total energies, with and without the hole (ΔSCF). The hole is spherical and has no spin, and the rest of the core is frozen. The runs have no spin. The electron leaves the slab. Our own classical correction turns the thin slab, with a hole in every cell, into a thick solid with one hole. It treats the hole as a charge in a layered dielectric (after Komsa and Pasquarello, Phys. Rev. Lett. 110, 095505, 2013), whose permittivity is the slab's own answer to a field in r²SCAN. With a hole the bands' fillings are held, with few or no empty bands, so VASP's warnings of too few bands and of their order are expected. The energy is minimised until a step gains under 3 meV, or for at most 16 steps (twice, if those still gain over 30), in PBEsol from the ground state's orbitals, and then in each other functional from the last one's. That aims at the state which grows out of the ground state, though where the hole pulls an empty level down, electrons can drift into it. HSE06 took one point of that mesh, plus r²SCAN's change from there to the whole mesh. Charges are Bader's, from critic2, and count the hole's own. They're only a rough guide to a shift, since a hole makes its atom's basin swell, and the border between two atoms of one element moves easily. So a species' gain of Bader electrons overstates what the hole draws from the slab, most of all where its atom is bonded to the surface. A bond here is a distance within about 0.4 Å of the sum of two covalent radii.", "scale": "The calculation gives only differences, so each functional is made to match one measured line of each element, which no shift depends on: O 1s at 539.9 eV in H2O gas (as given by Ozaki et al., 2016); Cl 2p3/2 at 207.39 eV in HCl gas (as given by Beach, 1985); S 2p3/2 at 170.2 eV in H2S gas (as given by Jolly, 1980); Si 2p3/2 at 107.1 eV in SiH4 gas (our estimate from the 107.3 eV that Ozaki et al., 2016 give for Si 2p, which we take for the doublet's centre).", "known_errors": "Our lab check was on bare and ended faces of Si, Ge, diamond and SiC, small organic molecules on Si and Ge, and bare III–V faces. r²SCAN missed 31 measured shifts between two lines of one element in one sample by 0.12 eV on average, or 25% of their mean size (HSE06 by 0.12 eV and PBEsol by 0.14 eV), and by 0.6 at most, and had the right sign in 24 of the 25 of 0.2 eV or more. It missed 6 distances between lines of unlike elements by 0.17 eV on average, or 0.06% (HSE06 by 0.16 eV and PBEsol by 0.24 eV), and by 0.3 at most. In a change of those from one species or surface to another it missed by 0.23 eV, or 25% of the changes' mean size. That met our own marks. It had no case like this one, with such a species on this sort of substrate, so these values' errors may be larger. On the molecules by which we chose the PAW files, r²SCAN's shifts differed on average from those of all-electron PySCF, whose whole core relaxes, by 0.03 eV for O (2%; 8 molecules; 0.05 eV in the final-state part alone), 0.09 eV for Cl (3%; 7 molecules; 0.03 eV in the final-state part alone), 0.29 eV for S (6%; 6 molecules; 0.05 eV in the final-state part alone) and 0.18 eV for Si (7%; 6 molecules; 0.11 eV in the final-state part alone). In tests on a few insulators and semiconductors, a line moved by 0.03 eV on average and 0.16 at most with the holes twice as far apart, at the same coverage (21 holes, in PBEsol); by 0.03 eV on average and 0.10 at most with a thicker slab (9 holes, in PBEsol); by 0.01 eV on average and 0.08 at most with a finer k-mesh (15 holes, in PBEsol); by 0.03 eV on average and 0.13 at most with a cutoff of 600 eV and exact projectors (9 holes, in r²SCAN). No shift of a surface species from a free molecule was checked against measurements, and such a one also has the error of the face's vacuum level. The lines are for this coverage, and include the field of the species in the other cells. In three PBEsol tests outside metals, a quarter of the coverage moved a line by 0.14 to 0.37 eV, or 14 to 27% of the species' change to the vacuum level. A line also depends on its structure: bonds 0.02 Å shorter moved one molecule's Hf 4f by 0.22 eV.", "substrate": {"about": "Its own lines are of a hole on one atom near the clean slab's middle, which is only 6 Å under its outermost atoms, moved by their initial-state shifts to the mean of that element's atoms there.", "binding_energy_eV": {"Si 2p3/2": {"r²SCAN": 104.93, "HSE06": 105.07, "PBEsol": 105.01}}, "standard_deviation_of_those_atoms'_levels_in_r²SCAN_eV": {"Si": 0.14}, "electronic_permittivity_in_the_slab's_middle_in_r²SCAN": 11.6, "change_of_the_vacuum_level_from_the_clean_face's_in_r²SCAN_eV": 0.09}, "lines": [{"line": "O 1s", "atom": "O1", "which_is": "O, bonded to 2 Si of the surface", "atoms_like_it_with_itself": 1, "bond_lengths_ang": {"surface Si": [1.64, 1.64]}, "height_over_the_clean_face's_outermost_heavy_atom_ang": -1.4, "binding_energy_eV": {"r²SCAN": 537.02, "HSE06": 536.99, "PBEsol": 536.98}, "shifts": [{"from": "free SOCl2's O bonded to S", "eV": {"r²SCAN": -2.12, "HSE06": -2.07, "PBEsol": -2.22}, "initial-state_part_in_r²SCAN_eV": -0.25, "final-state_part_in_r²SCAN_eV": -1.87}], "in_r²SCAN": {"bader_charge_without_and_with_the_hole_e": [-1.62, -0.95], "species'_gain_of_bader_electrons_with_the_hole": 0.3, "correction_for_the_hole's_images_already_included_eV": 2.62}}, {"line": "Cl 2p3/2", "atom": "Cl2", "which_is": "Cl in Cl2S (which has no bond to the surface), bonded to S", "atoms_like_it_with_itself": 2, "bond_lengths_ang": {"S": [2.02]}, "height_over_the_clean_face's_outermost_heavy_atom_ang": 2.0, "rerun": "So r²SCAN and HSE06 were run again from r²SCAN's own ground state, which stops sooner, with less of that transfer, and those are the values here. Where a transfer is real, the first value may be the better one. PBEsol's correction for the images takes the new dipole too. At first r²SCAN gave 205.18 eV.", "doubt": "Its energy was slow to settle, probably as electrons drifted into a level that the hole pulls down. So every functional's value may include some or all of that transfer, and a measured line may be split, or lie higher. ", "binding_energy_eV": {"r²SCAN": 205.37, "HSE06": 205.37, "PBEsol": 205.27}, "shifts": [{"from": "free SOCl2's Cl bonded to S", "eV": {"r²SCAN": -1.06, "HSE06": -1.08, "PBEsol": -1.15}, "initial-state_part_in_r²SCAN_eV": 0.05, "final-state_part_in_r²SCAN_eV": -1.11}], "in_r²SCAN": {"bader_charge_without_and_with_the_hole_e": [-0.23, 0.26], "species'_gain_of_bader_electrons_with_the_hole": 0.11, "correction_for_the_hole's_images_already_included_eV": 3.28}}, {"line": "S 2p3/2", "atom": "S3", "which_is": "S in Cl2S (which has no bond to the surface), bonded to 2 Cl", "atoms_like_it_with_itself": 1, "bond_lengths_ang": {"Cl": [2.02, 2.02]}, "height_over_the_clean_face's_outermost_heavy_atom_ang": 1.9, "rerun": "So r²SCAN and HSE06 were run again from r²SCAN's own ground state, which stops sooner, with less of that transfer, and those are the values here. Where a transfer is real, the first value may be the better one. PBEsol's correction for the images takes the new dipole too. At first r²SCAN gave 169.94 eV.", "doubt": "Its energy was slow to settle, probably as electrons drifted into a level that the hole pulls down. So every functional's value may include some or all of that transfer, and a measured line may be split, or lie higher. ", "binding_energy_eV": {"r²SCAN": 170.26, "HSE06": 170.32, "PBEsol": 170.08}, "shifts": [{"from": "free SOCl2's S bonded to O and 2 Cl", "eV": {"r²SCAN": -4.14, "HSE06": -4.26, "PBEsol": -4.08}, "initial-state_part_in_r²SCAN_eV": -2.64, "final-state_part_in_r²SCAN_eV": -1.5}], "in_r²SCAN": {"bader_charge_without_and_with_the_hole_e": [0.45, 0.47], "species'_gain_of_bader_electrons_with_the_hole": 0.18, "correction_for_the_hole's_images_already_included_eV": 3.26}}, {"line": "Si 2p3/2", "atom": "Si4", "which_is": "surface Si bonded to Cl and 2 Si, and to O of the species", "atoms_like_it_with_itself": 2, "bond_lengths_ang": {"Cl": [2.04], "Si": [2.35, 2.35], "species O": [1.64]}, "height_over_the_clean_face's_outermost_heavy_atom_ang": -1.9, "binding_energy_eV": {"r²SCAN": 106.6, "HSE06": 106.72, "PBEsol": 106.49}, "shifts": [{"from": "the substrate's own line", "eV": {"r²SCAN": 1.68, "HSE06": 1.65, "PBEsol": 1.49}, "initial-state_part_in_r²SCAN_eV": 1.05, "final-state_part_in_r²SCAN_eV": 0.63}], "in_r²SCAN": {"bader_charge_without_and_with_the_hole_e": [1.58, 0.68], "correction_for_the_hole's_images_already_included_eV": 2.57}}], "agreement_of_the_functionals": {"shifts_whose_sign_they_agree_on": 4, "shifts_whose_sign_they_disagree_on": 0, "their_mean_span": "0.15 eV, or 7% of the shifts' mean size"}, "clean_face's_top_atoms'_binding_energies_in_r²SCAN_eV": ["Cl bonded to Si, 0.0 Å deep: 204.56", "Si bonded to Cl and 3 Si, 1.9 Å deep: 105.80", "Si bonded to 4 Si, 3.2 Å deep: 104.85"], "structure": {"about": "In Å, with z along the outward normal. The atoms with lines are numbered, and the rest of the species and the slab's nearest atoms follow.", "cell_ang": [[10.872, 0.0, 0.0], [0.0, 10.872, 0.0], [0.0, 0.0, 24.0]], "atoms": ["O1 0.00 0.00 0.00", "Cl2 -0.70 -0.69 3.34", "S3 0.88 0.57 3.21", "Si4 -1.09 1.11 -0.52", "Cl 0.33 2.14 4.35", "Si 1.11 -1.08 -0.53", "Cl -1.92 1.97 1.12", "Si 0.07 2.70 -1.80", "Si -2.68 -0.05 -1.80", "Cl 1.97 -1.91 1.13", "Si -0.05 -2.68 -1.80", "Si 2.70 0.07 -1.80"]}, "run_times": ["the ground state of a slab in VASP, in PBEsol and then r²SCAN, with its answer to a field (84 atoms): 460 s on 16 vCPUs (Intel Xeon).", "the ground state of a slab in VASP, in PBEsol and then r²SCAN and then HSE06 (84 atoms): 800 s on 16 vCPUs (AMD EPYC).", "a core hole of a slab in VASP, in PBEsol and then r²SCAN, 4 runs (84 atoms): 312 to 425 s each on 16 vCPUs (AMD EPYC, Intel Xeon).", "a core hole of a slab in VASP, in PBEsol and then r²SCAN and then HSE06, 4 runs (84 atoms): 384 to 673 s each on 16 vCPUs (Intel Xeon).", "a core hole of a slab in VASP, in r²SCAN, 2 runs (84 atoms): 377 to 507 s each on 16 vCPUs (Intel Xeon).", "a core hole of a slab in VASP, in r²SCAN and then HSE06, 2 runs (84 atoms): 570 to 618 s each on 16 vCPUs (AMD EPYC, Intel Xeon)."]}